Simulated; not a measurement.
{"formula": "Cu2BeSiS4", "space_group": "I-42m", "property": "elastic stiffness", "method": {"name": "r²SCAN, from the stresses under strains of about 1% with the atoms relaxed, at 0 K", "program": "dft", "known_error": "In our tests of r²SCAN on semiconductors and insulators without moments, the bulk modulus was typically 6% from the measured one (167 crystals), and the shear modulus 4%, mostly too high (57)."}, "notes": ["The constants are the independent ones, in Voigt's notation, with x along a and y in the plane of a and b.", "The first three moduli are a polycrystal's, as Hill's means of Reuss's and Voigt's bounds, and they give the sound speeds and the Debye temperature. The hydrostatic bulk modulus is a single crystal's, in the limit of zero pressure. The minimum conductivity is Cahill's estimate of what vibrations alone would carry in the same solid fully disordered, at high temperature, and isn't the crystal's.", "An elastically stable crystal can still have unstable vibrations.", "The remaining notes are on the crystal's structure and ground state.", "r²SCAN puts Cu's and Ag's filled d levels too high, so such a compound's gap is typically 0.6 to 1.1 eV too narrow, and can close."], "caution": "The crystal's structure or ground state is in some doubt; see the notes after the results.", "values": {"bulk_modulus_GPa": 94.0, "shear_modulus_GPa": 45.5, "young_modulus_GPa": 117, "poisson_ratio": 0.29, "elastically_stable": true, "elastic_constants_GPa": {"C11": 133, "C12": 74.4, "C13": 73.9, "C33": 136, "C44": 59.9, "C66": 60.4}, "density_g_per_cm3": 3.66, "hydrostatic_bulk_modulus_GPa": 94.0, "bulk_modulus_bounds_GPa": [94.0, 94.0], "shear_modulus_bounds_GPa": [42.9, 48.0], "universal_anisotropy_index": 0.6, "bulk_over_shear_modulus": 2.07, "young_moduli_along_x_y_z_GPa": [80.1, 80.1, 83.7], "linear_compressibilities_along_x_y_z_per_TPa": [3.6, 3.6, 3.43], "longitudinal_sound_speed_km_per_s": 6.5, "transverse_sound_speed_km_per_s": 3.52, "mean_sound_speed_km_per_s": 3.93, "debye_temperature_K": 459, "minimum_lattice_thermal_conductivity_W_per_m_K": 1.2}, "structure": {"cell": {"a": 5.005, "c": 10.596}, "sites": [["Cu", "4d", 0, 0.5, 0.25], ["Be", "2a", 0, 0, 0], ["Si", "2b", 0, 0, 0.5], ["S", "8i", 0.2493, 0.2493, 0.1158]], "relaxed_in": "r²SCAN", "starting_structure": "a calculated one, made by putting other elements into a structure from the Materials Project or the Crystallography Open Database and relaxing it with the learned potential PET-OMat"}, "ground_state": {"method": "r²SCAN", "program": "dft", "energy_above_hull_meV_per_atom": 35, "magnetic_order": "none"}, "notes_on_the_results": {"notes": ["The remaining notes are on the crystal's structure and ground state.", "The crystal lies 35 meV per atom above another structure of this formula, one from our own calculations in space group I-4."]}, "run_times": {"this_property": ["r²SCAN relaxation in a fixed cell for the elastic constants, 5 runs (8 atoms, 128 k-points): from 8 s (1 step) to 29 s (5 steps) on 4 vCPUs, summing to 1.9 min."]}}